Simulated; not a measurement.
{"film": "amorphous In–Ge oxide (In:Ge = 5:1)", "defect": "one added H", "series": "Added H atoms in amorphous In–Ge oxide (In:Ge = 5:1), from site to site", "method": "Plane-wave PAW DFT in our DFT code, at the one k-point (¼, ¼, ¼) and at the film's own fixed lattice. r²SCAN found the structures, with the middle of a smooth cutoff at 330 eV in the searches and then at 540 eV. HSE06, DD-PBE0 and HISS are single points at those structures, at 510 eV. DD-PBE0 has 1/ε∞ = 0.26 of exact exchange, by the film's calculated ε∞, and HISS is a double range-separated hybrid. An even number of electrons was relaxed without spin, and then tested for a lower magnetic state in r²SCAN, but in the hybrids only at saddles with a narrow gap. \"HSE06, relaxed\" is no single point, but has each structure converged again in HSE06. At each charge DFT relaxed starting structures about the site, and for a full shell that stayed there a learned potential proposed more. The lowest form at the site was taken, which needn't be the lowest in the cell. Where hops were searched, it then settled, step by step, into any lower minimum that it reaches with its electrons kept, either over less than 0.2 eV or, if that minimum is no hop away, by a way no higher than its lowest hop. Values are for the settled form unless they say otherwise. H was searched throughout one sphere, of radius 3.5 Å about an O, so its forms lie at different places. At +1 it's a hydroxyl. At −1 it was searched as H⁻ on metal, and separately as a hydroxyl beside two electrons that metals trap within 4.2 Å of the H, and a level takes the lower of those in each method unless it says otherwise. That second search mostly began by drawing two metals together as the O between them made way, or by making room for a lone pair on any Sn, Sb or Ge. It had no learned potential, hops or settling, so how fast its form arises is unknown, and charge 0 wasn't started from it. A hop moves an O or H by over 1.5 Å to another site, or changes what an H is bonded to. It keeps any trapped electrons at every minimum and saddle on its way, and in r²SCAN has a barrier back of at least 0.15 eV. Its barrier is r²SCAN's highest saddle over the start, with no zero-point energy or correction for images. Where it has several, those within 0.1 eV of that one were tested too, and some lower ones, as where its prefactor is large. Its rate adds the waiting time over any of them that lengthens the wait by a quarter or more in some method. An untested one may still be the slowest. A rate is along that one way, and counts no time in any minimum but the start. A hop's end may fall further. A single hop may be undone, so these aren't the activation energies of diffusion. Climbing-image nudged elastic bands (NEBs) ran towards the likeliest neighbouring minima. A saddle was sought at each hump, and any that converged was relaxed down both sides, until saddles, or NEBs with no hump, joined the two ends, or a few rounds had run. The lowest hops found are given, with each sort of end in turn. Rates are from harmonic transition-state theory with quantum modes and no thermal expansion, times Skodje and Truhlar's tunnelling factor for a parabolic barrier. A prefactor is one saddle's rate divided by exp(−barrier/kT), so it includes the zero-point energy, which the barrier leaves out. Every method's rate has r²SCAN's prefactor, in which any other mode within 15 cm⁻¹ of zero counts as 15. The modes are the whole cell's, at the lower cutoff. Structures and charges are r²SCAN's. A metal counts as bonded to O and to H within 2.65 and 2.45 Å for In and 2.35 and 2.1 Å for Ge. A bond to O is broken or made if it passes that by 0.15 Å on both sides. Coordinates are in Å from the O, the vacant site, the H or the middle of two H.", "film's_making": "The film is modelled by 6 cubic and periodic cells of 155 atoms, with no surface and no hydrogen of their own. They're fully oxidised (In at +3, Ge at +4), so no cation dopes them, and they have no carriers. A learned potential cooled each from a melt, at 30 K/ps from 1,900 to 700 K, at no pressure. Its cations began mixed at random, and cells so small can't show whether they would separate. 1 more of this film's cells was dropped for beginning to crystallise. r²SCAN relaxed the cells to zero pressure, though a cube keeps a shear stress, mostly of 1 to 2 GPa, and aged them: it put a vacancy (neutral, and +2) or a proton at each O, or a hydride beside each metal atom, relaxed, undid that and relaxed again, and kept forms that were over 0.04 eV lower with no O–O or metal–metal bond. A wider search can still find lower ones. A sputtered or ALD film isn't made so, and its structure may differ.", "known_errors": "A random sample of defects was repeated, across some tens of amorphous oxides of In or Sn with various other cations. At the same structures, 55 r²SCAN barriers differed in VASP by 0.04 eV (root mean square; 5% of their mean). Against the RPA at the same structures, 227 barriers differed by 14% of their mean in r²SCAN, 8% in HSE06, 7% in DD-PBE0 and 18% in HISS (root mean squares). On average r²SCAN's were 7% lower, and HISS's 7% higher. The following tests are of the same methods in amorphous In–Ga–Zn oxides, and not in this film. At 34 sites r²SCAN's search was repeated with twice the effort and another seed. Of their 50 lowest barriers, 37 stayed within 0.05 eV. The rest moved by a median of 24%, and three several-fold, mostly as the defect began in another form. At the full cutoff and with opposite finite differences, 12 hops' r²SCAN prefactors moved by 0.08 of a decade (root mean square; 20%), but the harmonic approximation itself wasn't tested. Converged again in cells eight times as large, in r²SCAN at the lower cutoff, 61 barriers moved by 0.10 eV (root mean square; 12% of their mean), and most where the defect rearranges the film widely. Nine more had saddles whose filled level lay over r²SCAN's conduction edge or within 0.3 eV of it, and at least four of those ionised. Even with their electrons kept at the defect, the nine fell by 25% on average (17% in HSE06 at those structures), and two by over 75%. ", "lab_check": "Nothing that this method gives for defects in this film has been checked against measurements. Against six measured amorphous oxides with Sn or Mg, HSE06's gaps were on average 31% too narrow, and HISS's and DD-PBE0's 12 and 15% off (root mean squares). What follows is of the same method in oxides of In, Ga and Zn alone. We found no measurement of single hops in a film, or of H⁻'s, so only H⁺'s long-range diffusion was tested. For H⁺ in crystalline In₂O₃, HSE06's diffusivity at 450 °C was 6 times the measured one, within our bar of 30 times, but its activation energy was 44% (0.21 eV) too high, which misses our bar of 25%. In amorphous InGaZnO₄, HSE06's diffusivity (a geometric mean of eight cells) was off from four measured ones by a factor of 12 (from the logarithms' root mean square), within the bar of 30, being about 12 times too low at 100 °C and 19 times too high at 400. Its activation energy was 54% (0.44 eV) over the slope through those four, which misses the bar of 25%, and the other methods' were 46 to 68% over. The search was widened after the first comparison, in which HSE06 had a factor of 14 and 61%. The four are from one study, by way of a later paper's figure, of films rich in H whose ratio we took to be 1:1:1, and don't lie on one line: deuterium's slope up to 200 °C is 0.89 eV, and H's from 300 °C is 1.29. In crystalline ZnO, where we set no bar as measured slopes disagree, HSE06's diffusivity at 300 °C was about 85 times two measured ones, which traps may lower. Models of films' anneals and transistors' drift that were built on like calculations have missed their tests against measurements.", "cell": {"atoms": "In50 Ge10 O95", "side_Å": 12.62, "film's_density_g/cm³": 6.45}, "site": "cell 1, site 113, an O that was chosen at random, apart from its cell's others", "charges": [{"charge": "+1", "start": {"hydrogen_is": "a hydroxyl", "hydrogen": [{"nearest_O_Å": 0.981, "next_O_Å": 1.86, "between_those_O_Å": 2.67, "nearest_O's_metals": "In at 2.17 Å (6 O), In at 2.23 Å (6 O), In at 2.24 Å (6 O)", "Bader_charge_e": 0.61}]}, "search": "14 relaxations at neighbouring places, 33 NEBs and 31 saddles", "hops": [{"hop": "the proton moves to another O", "saddles_on_the_way": 1, "H_moves_Å": [1.7], "film's_change": {"furthest_move": "O by 0.54 Å", "move_over_0.5_Å": "1 O", "bonds_broken": "1 In–O and 1 Ge–O"}, "saddle": {"its_unstable_mode_moves_most": "H", "hydrogen": [{"nearest_O_Å": 1.188, "next_O_Å": 1.28, "between_those_O_Å": 2.38, "nearest_O's_metals": "Ge at 1.87 Å (5 O), In at 2.16 Å (6 O)", "Bader_charge_e": 0.61}], "atoms_within_3.5_Å_of_the_moving_H_xyz": "H 0.00 0.00 0.00; O -1.04 0.52 -0.23; O 0.90 -0.84 -0.35; In -1.10 -1.39 -1.23; O 1.05 1.89 0.34; Ge -0.32 2.10 -0.91; In 2.34 0.30 -1.40; O 0.71 1.56 -2.23; O 0.25 -2.07 1.95; O -0.62 0.49 2.81; In 2.14 -1.84 1.07; In 0.92 2.02 2.47; O -0.23 -0.91 -3.20; O 2.15 0.27 2.66; Ge -0.45 -1.15 3.27", "imaginary_wavenumber_cm⁻¹": 1026}, "end": {"hydrogen_is": "a hydroxyl", "hydrogen": [{"nearest_O_Å": 0.986, "next_O_Å": 1.86, "between_those_O_Å": 2.84, "nearest_O's_metals": "Ge at 1.95 Å (5 O), In at 2.17 Å (6 O)", "Bader_charge_e": 0.62}]}, "end_over_the_start_eV": {"r²SCAN": 0.44, "HSE06": 0.45, "DD-PBE0": 0.44, "HISS": 0.37, "HSE06, relaxed": 0.44}, "barrier_eV": {"r²SCAN": 0.86, "HSE06": 0.85, "DD-PBE0": 0.85, "HISS": 0.79, "HSE06, relaxed": 0.84}, "barrier's_range_across_methods": {"eV": 0.08, "percent_of_their_mean": 9}, "zero-point_change_eV": -0.1, "rates": {"100 °C": {"prefactor_THz": 580.0, "log10_of_the_rate_per_second": {"r²SCAN": 3.1, "HSE06": 3.3, "DD-PBE0": 3.3, "HISS": 4.1, "HSE06, relaxed": 3.5}, "range_in_decades": 1.0, "H's_rate_over_D's": 5.1}, "250 °C": {"prefactor_THz": 170.0, "log10_of_the_rate_per_second": {"r²SCAN": 5.9, "HSE06": 6.1, "DD-PBE0": 6.1, "HISS": 6.6, "HSE06, relaxed": 6.2}, "range_in_decades": 0.7, "H's_rate_over_D's": 3.1}, "400 °C": {"prefactor_THz": 97.0, "log10_of_the_rate_per_second": {"r²SCAN": 7.5, "HSE06": 7.6, "DD-PBE0": 7.7, "HISS": 8.1, "HSE06, relaxed": 7.7}, "range_in_decades": 0.6, "H's_rate_over_D's": 2.4}}}, {"hop": "the proton moves to another O", "saddles_on_the_way": 1, "H_moves_Å": [1.63], "film's_change": {"furthest_move": "O by 0.42 Å", "bonds_broken": "1 In–O", "bonds_made": "1 In–O"}, "saddle": {"its_unstable_mode_moves_most": "H", "hydrogen": [{"nearest_O_Å": 1.146, "next_O_Å": 1.39, "between_those_O_Å": 2.53, "nearest_O's_metals": "Ge at 1.77 Å (4 O), In at 2.22 Å (5 O)", "Bader_charge_e": 0.63}], "atoms_within_3.5_Å_of_the_moving_H_xyz": "H 0.00 0.00 0.00; O -0.54 0.33 0.96; O 0.67 -0.58 -1.07; Ge -0.42 -1.03 2.09; O -1.56 0.94 -1.63; O 0.40 -2.20 1.05; O 0.94 2.09 -0.95; In -1.10 -1.06 -2.19; O 2.24 0.50 1.47; In 2.17 -1.69 0.02; In 1.27 2.41 1.15; In -2.35 1.60 1.15; In 2.10 0.58 -2.24; Ge -0.47 2.32 -2.19; O -0.74 2.99 1.26; O -2.24 -2.44 -0.70; O -2.01 -1.75 2.22", "imaginary_wavenumber_cm⁻¹": 643}, "end": {"hydrogen_is": "a hydroxyl", "hydrogen": [{"nearest_O_Å": 0.982, "next_O_Å": 2.12, "between_those_O_Å": 2.94, "nearest_O's_metals": "Ge at 1.80 Å (4 O), In at 2.19 Å (6 O)", "Bader_charge_e": 0.64}]}, "end_over_the_start_eV": {"r²SCAN": 0.73, "HSE06": 0.78, "DD-PBE0": 0.79, "HISS": 0.85, "HSE06, relaxed": 0.78}, "barrier_eV": {"r²SCAN": 0.92, "HSE06": 1.0, "DD-PBE0": 1.02, "HISS": 1.16, "HSE06, relaxed": 0.98}, "barrier's_range_across_methods": {"eV": 0.24, "percent_of_their_mean": 24}, "zero-point_change_eV": -0.15, "rates": {"100 °C": {"prefactor_THz": 6500.0, "log10_of_the_rate_per_second": {"r²SCAN": 3.4, "HSE06": 2.3, "DD-PBE0": 2.1, "HISS": 0.2, "HSE06, relaxed": 2.5}, "range_in_decades": 3.3, "H's_rate_over_D's": 3.2}, "250 °C": {"prefactor_THz": 2100.0, "log10_of_the_rate_per_second": {"r²SCAN": 6.5, "HSE06": 5.7, "DD-PBE0": 5.5, "HISS": 4.2, "HSE06, relaxed": 5.8}, "range_in_decades": 2.3, "H's_rate_over_D's": 2.4}, "400 °C": {"prefactor_THz": 1200.0, "log10_of_the_rate_per_second": {"r²SCAN": 8.2, "HSE06": 7.6, "DD-PBE0": 7.5, "HISS": 6.4, "HSE06, relaxed": 7.7}, "range_in_decades": 1.8, "H's_rate_over_D's": 2.0}}, "notes": ["Its prefactor is unusually large, as the modes are much softer at the saddle. The harmonic rate may be too high."]}, {"hop": "the proton moves to another O", "saddles_on_the_way": 2, "at_the_highest": "H turns on its O", "H_moves_Å": [3.24], "film's_change": {"furthest_move": "O by 0.70 Å", "move_over_0.5_Å": "2 O", "bonds_broken": "2 In–O"}, "saddle": {"its_unstable_mode_moves_most": "H", "hydrogen": [{"nearest_O_Å": 0.963, "next_O_Å": 1.95, "between_those_O_Å": 2.67, "nearest_O's_metals": "In at 2.19 Å (7 O), In at 2.19 Å (7 O), In at 2.56 Å (6 O)", "Bader_charge_e": 0.57}], "atoms_within_3.5_Å_of_the_moving_H_xyz": "H 0.00 0.00 0.00; O 0.18 0.83 -0.46; O -0.13 -0.33 1.92; In 1.84 -0.07 1.27; O -0.51 -1.51 -1.62; In -1.84 0.71 -1.31; O 1.93 -1.88 0.21; Ge 0.65 -2.57 -0.76; O -2.68 -0.85 0.32; In 1.78 2.06 -1.30; In -1.61 -1.88 1.98; O -0.84 -3.04 0.41; O -1.95 2.57 -0.34; O 2.46 0.22 -2.15; Ge -0.87 0.61 3.23; O 3.15 1.32 0.42; In 0.68 -0.73 -3.31; O -0.82 0.88 -3.24", "imaginary_wavenumber_cm⁻¹": 686}, "end": {"hydrogen_is": "a hydroxyl", "hydrogen": [{"nearest_O_Å": 0.981, "next_O_Å": 1.74, "between_those_O_Å": 2.65, "nearest_O's_metals": "In at 2.11 Å (6 O), In at 2.19 Å (5 O)", "Bader_charge_e": 0.59}]}, "end_over_the_start_eV": {"r²SCAN": 0.43, "HSE06": 0.42, "DD-PBE0": 0.42, "HISS": 0.42, "HSE06, relaxed": 0.41}, "barrier_eV": {"r²SCAN": 1.03, "HSE06": 1.04, "DD-PBE0": 1.04, "HISS": 1.07, "HSE06, relaxed": 1.03}, "barrier's_range_across_methods": {"eV": 0.04, "percent_of_their_mean": 4}, "zero-point_change_eV": -0.04, "rates": {"100 °C": {"prefactor_THz": 240.0, "log10_of_the_rate_per_second": {"r²SCAN": 0.5, "HSE06": 0.4, "DD-PBE0": 0.3, "HISS": 0.0, "HSE06, relaxed": 0.4}, "range_in_decades": 0.6, "H's_rate_over_D's": 1.6}, "250 °C": {"prefactor_THz": 200.0, "log10_of_the_rate_per_second": {"r²SCAN": 4.4, "HSE06": 4.3, "DD-PBE0": 4.3, "HISS": 4.0, "HSE06, relaxed": 4.4}, "range_in_decades": 0.4, "H's_rate_over_D's": 1.5}, "400 °C": {"prefactor_THz": 190.0, "log10_of_the_rate_per_second": {"r²SCAN": 6.6, "HSE06": 6.5, "DD-PBE0": 6.5, "HISS": 6.3, "HSE06, relaxed": 6.6}, "range_in_decades": 0.3, "H's_rate_over_D's": 1.4}}}]}, {"charge": "−1", "start": {"hydrogen_is": "H on metal", "hydrogen": [{"nearest_O_Å": 2.018, "its_metals": "Ge at 1.52 Å (5 O)", "Bader_charge_e": -0.34}]}, "search": "22 relaxations at neighbouring places, 13 NEBs and 18 saddles", "ionising": "It can give electrons to the conduction band, as it becomes a hydroxyl. In r²SCAN the lowest such way found has its top 0.58 eV over the start. That is only an upper bound, and has no rate, since the band lies well over its true edge at this k-point. That way is lower than any hop that was found at this charge, so in r²SCAN it would probably ionise first.", "hops": [{"hop": "H moves among the metals", "saddles_on_the_way": 1, "H_moves_Å": [3.09], "film's_change": {"furthest_move": "O by 0.86 Å", "move_over_0.5_Å": "2 O", "bonds_broken": "1 In–O"}, "saddle": {"its_unstable_mode_moves_most": "H", "hydrogen": [{"nearest_O_Å": 2.288, "its_metals": "In at 1.83 Å (5 O)", "Bader_charge_e": -0.41}], "atoms_within_3.5_Å_of_the_moving_H_xyz": "H 0.00 0.00 0.00; In 0.93 1.47 0.58; Ge 1.13 -1.19 -1.34; O 0.83 -0.42 2.09; O -0.46 -0.68 -2.24; O 1.68 0.61 -1.60; O -1.88 -1.57 0.27; O -0.55 2.54 -0.74; O 0.07 -2.67 -0.89; Ge -1.61 -1.85 -1.49; O 2.49 -1.45 -0.09; In -0.82 -1.94 2.04; In -0.05 1.40 -2.64; In -3.28 -0.08 0.35; O -2.63 1.58 1.31; O 3.01 1.18 0.85", "imaginary_wavenumber_cm⁻¹": 314}, "end": {"hydrogen_is": "H on metal", "hydrogen": [{"nearest_O_Å": 2.319, "its_metals": "In at 1.70 Å (5 O)", "Bader_charge_e": -0.31}]}, "end_over_the_start_eV": {"r²SCAN": -0.21, "HSE06": -0.31, "DD-PBE0": -0.32, "HISS": -0.4, "HSE06, relaxed": -0.33}, "barrier_eV": {"r²SCAN": 0.58, "HSE06": 0.5, "DD-PBE0": 0.5, "HISS": 0.51, "HSE06, relaxed": 0.5}, "barrier's_range_across_methods": {"eV": 0.08, "percent_of_their_mean": 16}, "zero-point_change_eV": -0.05, "rates": {"100 °C": {"prefactor_THz": 25.0, "log10_of_the_rate_per_second": {"r²SCAN": 5.6, "HSE06": 6.6, "DD-PBE0": 6.6, "HISS": 6.5, "HSE06, relaxed": 6.6}, "range_in_decades": 1.1, "H's_rate_over_D's": 2.0}, "250 °C": {"prefactor_THz": 17.0, "log10_of_the_rate_per_second": {"r²SCAN": 7.6, "HSE06": 8.4, "DD-PBE0": 8.4, "HISS": 8.3, "HSE06, relaxed": 8.4}, "range_in_decades": 0.8, "H's_rate_over_D's": 1.6}, "400 °C": {"prefactor_THz": 14.0, "log10_of_the_rate_per_second": {"r²SCAN": 8.8, "HSE06": 9.4, "DD-PBE0": 9.4, "HISS": 9.3, "HSE06, relaxed": 9.4}, "range_in_decades": 0.6, "H's_rate_over_D's": 1.5}}}, {"hop": "H moves among the metals", "saddles_on_the_way": 1, "H_moves_Å": [3.03], "film's_change": {"furthest_move": "O by 0.82 Å", "move_over_0.5_Å": "1 O", "bonds_broken": "1 In–O", "bonds_made": "1 In–O"}, "saddle": {"its_unstable_mode_moves_most": "H", "hydrogen": [{"nearest_O_Å": 2.318, "its_metals": "In at 1.89 Å (5 O)", "Bader_charge_e": -0.44}], "atoms_within_3.5_Å_of_the_moving_H_xyz": "H 0.00 0.00 0.00; In -0.19 -1.36 1.29; O 1.58 0.14 1.69; Ge 1.65 -0.79 -1.57; O -1.79 -1.63 -0.27; O 0.08 -0.25 -2.48; O 0.58 -2.27 -1.17; In -2.63 0.28 -0.03; Ge -1.14 -1.47 -1.92; O 2.07 1.07 -1.63; O -0.76 0.20 2.82; O -2.13 1.99 0.92; O 0.04 3.00 -1.05; O 3.07 -1.04 -0.41; In 1.89 2.67 0.13; Ge 0.91 0.81 3.20; O -2.67 -0.32 -2.16; O 1.54 -2.37 2.02; In 0.48 1.82 -2.94", "imaginary_wavenumber_cm⁻¹": 316}, "end": {"hydrogen_is": "H on metal", "hydrogen": [{"nearest_O_Å": 2.372, "its_metals": "In at 1.86 Å (5 O), In at 1.99 Å (4 O)", "Bader_charge_e": -0.44}]}, "end_over_the_start_eV": {"r²SCAN": -0.04, "HSE06": -0.02, "DD-PBE0": -0.02, "HISS": 0.04}, "barrier_eV": {"r²SCAN": 0.79, "HSE06": 0.86, "DD-PBE0": 0.86, "HISS": 1.04, "HSE06, relaxed": 0.87}, "barrier's_range_across_methods": {"eV": 0.26, "percent_of_their_mean": 29}, "zero-point_change_eV": -0.1, "rates": {"100 °C": {"prefactor_THz": 120.0, "log10_of_the_rate_per_second": {"r²SCAN": 3.5, "HSE06": 2.5, "DD-PBE0": 2.4, "HISS": 0.0, "HSE06, relaxed": 2.4}, "range_in_decades": 3.5, "H's_rate_over_D's": 2.3}, "250 °C": {"prefactor_THz": 58.0, "log10_of_the_rate_per_second": {"r²SCAN": 6.2, "HSE06": 5.5, "DD-PBE0": 5.4, "HISS": 3.7, "HSE06, relaxed": 5.4}, "range_in_decades": 2.5, "H's_rate_over_D's": 1.8}, "400 °C": {"prefactor_THz": 41.0, "log10_of_the_rate_per_second": {"r²SCAN": 7.7, "HSE06": 7.2, "DD-PBE0": 7.1, "HISS": 5.8, "HSE06, relaxed": 7.1}, "range_in_decades": 1.9, "H's_rate_over_D's": 1.6}}, "notes": ["At the end, relaxing in HSE06 led to another structure, with a move of 0.6 Å, so that has no value."]}]}], "note_on_the_runs": "A run of rough relaxations has up to four, with the time of all and the steps of the longest.", "run_times": ["rough r²SCAN relaxations of a search, in our DFT code, 10 runs (156 atoms): 348 to 1,899 s each on 4 vCPUs (AMD EPYC, Intel Xeon).", "rough r²SCAN bands, with their saddles and descents, in our DFT code, 46 runs (156 atoms): 192 to 5,069 s each on 4 vCPUs (AMD EPYC, Intel Xeon).", "r²SCAN saddle search and single point, in our DFT code, 6 runs (156 atoms): 182 to 612 s each on 8 vCPUs (AMD EPYC, Intel Xeon).", "single points in HSE06, DD-PBE0, HISS, with the search for lower states, in our DFT code, 10 runs (156 atoms): 35 to 73 s each on one H100.", "HSE06 saddle search and single point, in our DFT code, 5 runs (156 atoms): 27 to 38 s each on one H100.", "r²SCAN relaxation and single point, in our DFT code, 5 runs (156 atoms): 137 to 421 s each on 8 vCPUs (AMD EPYC).", "HSE06 relaxation and single point, in our DFT code, 5 runs (156 atoms): 20 to 38 s each on one H100.", "the whole cell's rough r²SCAN force constants, by finite differences, in our DFT code, 2 runs (156 atoms): 160 to 163 s each on one H100.", "the whole cell's rough r²SCAN force constants, by finite differences, in our DFT code, 5 runs (156 atoms): 2,655 to 4,341 s each on 16 vCPUs (AMD EPYC, Intel Xeon)."]}